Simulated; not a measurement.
{"property": "migration barrier of a dopant or an impurity", "host": "LiTaO3", "host_structure": "rhombohedral", "guest": "Ge", "defect": "interstitial Ge", "charge": 4, "unpaired_electrons": 0, "choice_of_charge": "A rough first look in r²SCAN tried the charges +4, +2 and 0. This one was taken as the lowest of those over part of the gap. It needn't be the stable one at a given Fermi level.", "definition": "The highest point of the lowest path that was found on which the guest can travel without end in at least one direction, counted from the defect's lowest form (a form is a relaxed local minimum), at a fixed charge and spin. As for diffusion in equilibrium, the path needn't pass through that form, though a guest that starts there has to get out of it first. The guest may take a host atom's site while that atom stays beside it (within 3.3 Å for the lowest form, unless the path has a lower one, and about 4.7 Å on the way, or 0.3 Å more in the larger cell). It leaves out the energy to form the defect, and any trapping at others.", "method": "Plane-wave PAW DFT in our DFT code, on the host's r²SCAN lattice, with the supercell fixed and all atoms free. Forms were relaxed from many starts and joined by climbing-image elastic bands, in r²SCAN at 420 eV, in 80 sites with one mean-value k-point. The search then went on from its low forms and hops in 250 sites with the Γ point. In all it took 176 relaxations and 154 bands in r²SCAN. r²SCAN's barrier is from single points on the deciding structures, at 520 eV with one mean-value k-point. HSE06's adds to each of those the change from r²SCAN to HSE06 in the 80-site cell, where both relaxed the forms and the bands. HSE06 had no search of its own. The barrier has no spin polarisation. Single points at 420 eV, with the searches' k-points, then tested the lowest form and the highest saddle against r²SCAN's triplet and, if that lay under 2.5 eV above, against a start with opposite spins. Warnings about magnetism can come from those. A charged cell has a uniform background, and no correction, which would nearly cancel in a barrier. There is no zero-point, thermal, spin–orbit or added dispersion term.", "known_errors": "Against measured barriers of interstitials, r²SCAN missed 13 in covalent semiconductors, mostly silicon, by 0.11 eV on average (at worst 0.75 too low); 5 of H, Li and He in TiO₂, SnO₂ and In₂O₃ by 0.42 eV on average (at worst 1.15 too low); and 10 loosely measured ones, most in nitrides, by 0.43 eV on average (at worst 1.15 too low). HSE06 did about as well. None was of a halogen or in HfO₂, ZrO₂ or Al₂O₃, and a measured barrier can include trapping or be along a harder direction. The search can miss a lower form or path. A second one, with other random starts and twice the effort, moved 3 of 97 barriers by over 0.1 eV. VASP, on the same structures, came within 0.02 eV of 18 r²SCAN barriers of closed-shell defects in hosts with a gap, on average, and 0.11 at worst.", "migration_barrier_eV": {"r2SCAN": 2.98, "HSE06": 2.94}, "r2SCAN_barrier_is_for_travel": "in all three dimensions", "directions": {"about": "These are r²SCAN's as relaxed, and those by extent count from form A. Directions and planes are in the conventional cell, and stand for their equivalents, which together may span more dimensions than one path does. All but the lowest had a lighter search, and so are upper bounds.", "r2SCAN_barriers_by_extent_of_travel_eV": {"in all three dimensions": 2.99}, "if_it_never_rests_on_a_host_site": {"r2SCAN_barrier_eV": 3.92, "from_a_form_whose_r2SCAN_energy_is_eV": 0.59, "which_is": "Ge between the sites. Nearest to the guest are 6 O at 1.90 Å and 1 Li at 2.29 Å."}}, "path": {"about": "Structures and energies here are r²SCAN's as relaxed, before the final single points, and energies count from form A. A letter stands for all of a form's copies by symmetry, and a hop may be taken either way. Up to five of the lowest forms are listed, with those on the path. Other atoms than those named may lie well off their sites.", "forms": {"A": {"r2SCAN_energy_eV": 0.0, "is": "Ge on a site of Li, with a displaced Li atom 3.0 Å from it. Nearest to the guest are 6 O at 1.87 to 2.00 Å."}, "B": {"r2SCAN_energy_eV": 0.59, "is": "Ge between the sites. Nearest to the guest are 6 O at 1.90 Å and 1 Li at 2.29 Å."}, "C": {"r2SCAN_energy_eV": 0.61, "is": "Ge 0.4 Å from a site of Li, with a displaced Li atom 2.2 Å from it. Nearest to the guest are 6 O at 1.89 to 1.91 Å and 1 Li at 2.24 Å."}, "D": {"r2SCAN_energy_eV": 1.09, "is": "Ge 0.3 Å from a site of Ta, with a displaced Li atom 2.5 Å from it, and a host atom on another element's site. Nearest to the guest are 5 O at 1.80 to 1.98 Å and 1 O at 2.20 Å."}, "E": {"r2SCAN_energy_eV": 1.35, "is": "Ge 0.4 Å from a site of Li, with a displaced Li atom 3.1 Å from it. Nearest to the guest are 6 O at 1.85 to 1.98 Å."}}, "hops": [{"hop": 1, "between": ["A", "C"], "largest_moves": "Li by 3.9 Å", "r2SCAN_energies_along_it_eV": [0.0, 0.37, 1.15, 2.56, 2.77, 2.23, 1.63, 1.33, 1.01, 0.75, 0.61]}, {"hop": 2, "between": ["B", "C"], "largest_moves": "Ge by 3.0 Å and Li by 1.7 Å", "r2SCAN_energies_along_it_eV": [0.59, 0.69, 0.99, 1.92, 2.36, 2.99, 2.42, 1.87, 1.11, 0.61], "is_the_highest": true}], "a_sequence_of_hops_that_repeats": [1, 2, 2, 1], "at_the_highest_saddle": "Nearest to the guest are 4 O at 1.74 to 1.88 Å."}, "r2SCAN_as_relaxed_by_sites_in_the_supercell_eV": {"80": 2.92, "250": 2.99, "80, for the larger cell's form and saddle": 2.92}, "structures": {"about": "The cells are the host's r²SCAN ones. The atoms are those within 4.5 Å of the guest, in Å from it, as r²SCAN relaxed them. The saddle needn't lie beside the lowest form.", "space_group": "R3c (161)", "conventional_cell_ang": [[5.137, 0.0, 0.0], [-2.568, 4.449, 0.0], [0.0, 0.0, 13.802]], "supercell_ang": [[0.0, 0.0, -13.802], [0.0, 14.829, 4.601], [12.842, 7.414, -4.601]], "lowest_form": ["Ge 0.00 0.00 0.00", "O -0.84 1.46 0.80", "O -0.81 -1.49 0.78", "O 1.69 0.01 0.80", "O 0.61 1.33 -1.32", "O -1.46 -0.14 -1.33", "O 0.85 -1.24 -1.32", "Ta 0.00 0.00 -2.92", "Li 0.05 -2.97 -0.51", "Ta -2.66 -1.55 -0.48", "Ta -0.01 3.08 -0.49", "Ta 2.70 -1.51 -0.47", "O 1.61 -2.74 0.82", "O -3.19 -0.06 0.83", "O 1.56 2.82 0.84", "Ta -2.62 1.46 1.84", "Ta 2.58 1.56 1.84", "O -1.64 0.20 3.15", "O 1.01 1.34 3.15", "O 0.69 -1.51 3.19", "Ta 0.08 -3.01 2.03", "Li -2.57 1.49 -2.09", "Li 2.59 1.49 -2.10", "O -1.80 -2.97 -1.46", "O -1.63 3.16 -1.46", "O 3.56 -0.15 -1.46", "Li -2.59 -1.46 2.57", "Li 0.03 3.00 2.57", "Li -0.05 -3.01 -2.58", "Li 2.61 -1.49 2.59", "O 1.66 0.19 -3.75", "O -0.98 1.34 -3.76", "Ta 0.00 0.04 4.13", "O -0.65 -1.52 -3.79", "O -0.60 -4.36 0.79", "O -3.42 -2.75 0.86", "O 4.10 -1.60 0.88", "O -0.65 4.36 0.86"], "highest_saddle": ["Ge 0.00 0.00 0.00", "O 0.47 -0.98 -1.36", "O -0.44 0.99 1.37", "O -1.54 0.54 -0.89", "O 1.58 -0.51 0.88", "O -0.34 -2.22 1.05", "O 0.39 2.26 -1.01", "Li -1.50 -0.81 1.95", "Li 1.49 0.82 -2.06", "Ta -1.33 2.49 -0.09", "Ta 1.42 -2.46 -0.14", "Ta 1.44 0.91 2.43", "Ta -1.32 -0.79 -2.60", "O -2.20 -2.02 -1.24", "O 2.32 2.10 1.23", "O 3.24 0.70 -1.14", "O -3.23 -0.77 1.18", "O 0.39 -0.50 3.48", "O -0.31 0.58 -3.48", "O -2.87 2.09 1.09", "O 2.97 -2.04 -1.10", "O -0.60 3.70 1.19", "Li -1.30 2.26 2.98", "Li 1.36 3.71 0.54", "O 0.62 -3.78 -1.16", "Li 3.93 -0.68 0.40", "Li 1.30 -2.22 3.13", "O -2.24 0.54 3.41", "O 2.23 -0.51 -3.46", "O 0.62 2.24 3.50", "O -0.61 -2.26 -3.50", "O 2.20 -3.49 1.22", "Li -1.29 -3.72 -1.83", "Ta -3.80 -2.19 -0.22", "Ta -1.26 -3.67 2.09", "O -1.85 -2.16 3.37", "O -2.25 3.61 -1.20", "Ta 3.87 2.23 -0.19", "O 1.91 2.17 -3.43", "Ta -3.88 0.77 2.14"]}, "warnings_in_any_run_including_those_set_aside": {"cutoff_below_recommended": "The cutoff of 420 eV is below the recommended 500 eV.", "changed_orbitals": "An atom's p, d or f electrons moved to other orbitals or atoms between two SCF runs.", "neb_end_point": "The last end point is at least 1.854 eV higher than another geometry on the same side of the energy maximum, so the barrier from this end point is underestimated.", "neb_electronic_states": "The barrier may be based on energies from two different electronic states.", "barrier_in_doubt": "The path is highest at an end point, so it has no barrier, to the accuracy of force_tolerance.", "lost_moment": "An atom or the cell lost its initial magnetic moment."}, "run_times": ["a first look at one charge, with several r²SCAN relaxations side by side, in our DFT code (81 atoms): 218 s on 16 vCPUs (AMD EPYC).", "a stretch of the search, which is many r²SCAN relaxations and elastic bands, in our DFT code, 4 runs (81 to 251 atoms): 1,019 to 6,365 s each on 16 vCPUs (AMD EPYC).", "r²SCAN single point, in our DFT code, 2 runs (81 atoms): 17 s each on 16 vCPUs (AMD EPYC).", "r²SCAN single point, at the higher cutoff and on the finer mesh, in our DFT code, 2 runs (251 atoms): 73 to 97 s each on 16 vCPUs (AMD EPYC).", "relaxations in r²SCAN and then in HSE06, in our DFT code (81 atoms): 73 s on 16 vCPUs (AMD EPYC).", "elastic bands in r²SCAN and then in HSE06, with their ends' relaxations, in our DFT code (81 atoms): 458 s on 16 vCPUs (AMD EPYC).", "HSE06 single point, in our DFT code (81 atoms): 39 s on 16 vCPUs (AMD EPYC).", "r²SCAN single points that test a closed shell against spin-polarised states, in our DFT code, 3 runs (81 to 251 atoms): 36 to 149 s each on 16 vCPUs (AMD EPYC)."]}